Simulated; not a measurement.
{"formula": "BP", "space_group": "F-43m", "property": "the optical frequencies, with the atoms that move in each", "method": {"name": "lattice dynamics at Γ, starting from the crystal as relaxed in LAK", "program": "VASP 6.6.1", "run_in": "LAK", "as_run": ["VASP calculated the vibrations at Γ from displacements in LAK, for the relaxed crystal."], "in_general": "The harmonic frequencies at the zone centre of the primitive cell are calculated in the ground state's own method and magnetic order, for a metal or an insulator. They leave out the longitudinal shift, anharmonicity and the rest of the zone, so they can't show that a crystal is stable. Against 15 or more crystals' measurements, r²SCAN's and HSE06's highest frequency was typically 2 or 3% off, more if soft. Our DFT code gives the force constants, or VASP the forces on displaced atoms, from which our own scripts take them. The scripts impose the crystal's symmetry and the acoustic sum rule, and find the modes."}, "notes": ["VASP calculated the vibrations at Γ from displacements in LAK, for the relaxed crystal."], "values": {"lowest_optical_vibration_at_Γ_in_cm⁻¹": 827, "highest_vibration_at_Γ_without_the_longitudinal_shift_in_cm⁻¹": 827}, "structure": {"cell": {"a": 4.557}, "sites": [["B", "4a", 0, 0, 0], ["P", "4c", 0.25, 0.25, 0.25]], "relaxed_in": "LAK", "starting_structure": "a measured one from the Crystallography Open Database"}, "notes_on_the_results": {"notes": ["Optical vibrations at Γ in cm⁻¹: 827 (×3). Its kinetic energy is 74% B and 26% P. In a polar crystal these are the transverse frequencies.", "Each element's frequency in cm⁻¹, if one of its atoms moved in every primitive cell, all in step, with the other atoms held, as a root mean square over sites and directions: B 712 and P 421. That leaves out the forces between an atom and its own copies, the nearest 3.2 Å away, so an atom that moved alone could be far faster. The root mean square of all the frequencies at Γ, with the three acoustic ones as zero, is 585 cm⁻¹."]}, "run_times": {"this_calculation": ["VASP, LAK forces in one displaced cell for Γ phonons, 2 runs (2 atoms, 7×7×7 k-mesh): 10 to 16 s each on 16 vCPUs."]}}